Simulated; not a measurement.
{"formula": "VS2", "space_group": "P6_3mc", "property": "plasma frequency and Fermi velocity", "method": {"name": "r²SCAN+rVV10", "program": "The DFT code and BoltzTraP2 26.3.1", "known_error": "In our tests on 28 metals, its plasma frequencies missed the measured ones by 13% in the median and were mostly too high, most of all in the magnets Fe and FeSn, at 1.7 and 2.6 times the measured."}, "notes": ["BoltzTraP2 interpolated the bands from 6888 irreducible k-points. The sums over the Fermi surface are at 300 K, without spin–orbit coupling. The plasma frequency is Drude's, unscreened. All electrons are taken to have one mean free path λ, which isn't calculated. Correlations that make electrons heavier are left out.", "These are the figures of the magnetic order that is given, and can change much with that order.", "The remaining notes are on the crystal's structure and ground state.", "r²SCAN+rVV10 can give a metal moments that are too large, or that the real one lacks, and can choose the wrong order."], "caution": "Some of these results are doubtful; see the notes after them.", "structure": {"cell": {"a": 3.253, "c": 11.69}, "sites": [["V", "2b", "1/3", "2/3", 0], ["S", "2a", 0, 0, 0.122], ["S", "2b", "1/3", "2/3", 0.3783]], "relaxed_in": "r²SCAN+rVV10", "starting_structure": "a calculated one from the Alexandria database"}, "values": {"plasma_frequency_eV": 0.43, "rms_fermi_velocity_1e5_m_per_s": 1.49, "resistivity_times_mean_free_path_1e-16_ohm_m2": 587, "lowest_plasma_frequency_eV": 0.1, "highest_plasma_frequency_eV": 0.52, "resistivity_times_mean_free_path_along_best_axis_1e-16_ohm_m2": 401, "resistivity_times_mean_free_path_along_worst_axis_1e-16_ohm_m2": null, "spin_polarisation_of_current_percent": 46}, "ground_state": {"method": "r²SCAN+rVV10", "program": "dft", "energy_above_hull_meV_per_atom": 30, "magnetic_order": "ferromagnetic", "kind_of_order_is_decided_in_this_method": false}, "notes_on_the_results": {"notes": ["The plasma frequency is 0.52 eV in the ab plane and 0.10 along c, with a root mean square of 0.43.", "The resistivity times λ is 401 × 10⁻¹⁶ Ω m² in the ab plane and 7900 along c, with a harmonic mean of 587. A product of over 999 isn't given as a value, since it is only rough, and the k-mesh's noise can make it far too low.", "The mean plasma frequency is 0.36 eV for the majority spin and 0.22 eV for the minority spin, which add in squares. In these sums the two spins have 0.05 and 0.01 states per eV and atom, with root-mean-square velocities of 1.38 and 1.98 × 10⁵ m/s. With one relaxation time, the current's spin polarisation is 46%, in favour of the majority spin.", "A plasma frequency under 0.2 eV may be mostly the k-mesh's noise.", "In this method it has few carriers, whose number rests on a slight overlap of the bands, so these figures are only rough.", "The remaining notes are on the crystal's structure and ground state.", "The crystal's relaxation began in space group Cmc2_1 with 6 atoms in the primitive cell, and ended within 0.03 Å of the higher symmetry of space group P6_3mc.", "Another structure of this formula, one from the Materials Project in space group P6_3/mmc, lies 16 meV per atom below the crystal.", "The magnetic order is undecided, since the lowest states are too close to rank with confidence.", "The V ions lie on a symmetry axis and, by a rough count from the net moment, may have their d level partly filled, and no run started from a Jahn–Teller distortion that alternates from ion to ion. So r²SCAN+rVV10 could have missed a gap that needs such a distortion, or an order of the orbitals or charges.", "The ground state's bands, in r²SCAN+rVV10, touch or overlap only slightly, and that functional can close a real gap."]}, "run_times": {"this_property": ["r²SCAN+rVV10 single point with band energies, 19 runs (6 atoms, 1,024 k-points, spin-polarised): from 17 s to 42 s (both of those: bands at 984 k-points) on 16 vCPUs, summing to 9.2 min.", "BoltzTraP2, band interpolation and Boltzmann transport, 5 runs (6 atoms, 12 bands): from 5 s (72 irreducible k-points) to 65 s (2,610 irreducible k-points) on 4 vCPUs (Intel Xeon), summing to 93 s.", "BoltzTraP2, band interpolation and Boltzmann transport (6 atoms, 12 bands, 6,888 irreducible k-points): 5.1 min on 32 vCPUs (Intel Xeon).", "Together these used 5.3 vCPU-hours."]}}